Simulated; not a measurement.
{"formula": "Sr2GeSe4", "space_group": "Ama2", "property": "point defect", "of": {"defect": "Sb on Ge's site"}, "method": {"name": "DD-RSH-CAM supercell at one k-point, with the atoms held where r²SCAN+rVV10 left them after a search in PBEsol, and corrected for its size", "program": "VASP 6.6.1, with our DFT code for the band gap and the permittivities, and pydefect 0.10.1 for the correction", "known_error": "Seventeen donors' levels were 0.19 eV from measured ones on average, but the six deeper than 0.1 eV were 0.4 off and the worst 1.7."}, "notes": ["Charges from +1 to −1 were calculated, in a supercell of 56 atoms whose images lie 12.7 Å apart. There, at one mean-value k-point, away from Γ, VASP relaxed eleven defect structures with PBEsol, and then, with r²SCAN+rVV10, the best at each charge that the defect held. A relaxation stops, often at its first step in the second functional, once it is predicted to gain under 4 meV more in the first or 8 meV in the second, and that gain is counted. One that runs out of steps may have up to 50 meV left. The size correction (after Kumagai and Oba) uses a static permittivity of 10.8 to 11.2 by axis.", "Only the nearest neighbours are listed, so longer bonds may be left out.", "The remaining notes are on the crystal's structure and ground state.", "The gap in r²SCAN+rVV10 is typically 20 to 30% too narrow, by our tests."], "caution": "Some of these results are doubtful; see the notes after them.", "structure": {"cell": {"a": 10.277, "b": 10.537, "c": 7.426}, "sites": [["Sr", "4a", 0, 0, 0], ["Sr", "4b", 0.25, 0.1921, 0.4456], ["Ge", "4b", 0.25, 0.2749, 0.9635], ["Se", "4b", 0.25, 0.0763, 0.8119], ["Se", "4b", 0.25, 0.4312, 0.7342], ["Se", "8c", 0.0605, 0.2828, 0.1435]], "relaxed_in": "r²SCAN+rVV10", "starting_structure": "a measured one from the Crystallography Open Database"}, "values": {"host_band_gap_eV": 3.29, "stable_charges": [1, 0, -1], "transition_levels": [{"charges": "+1/0", "above_valence_band_eV": 2.29, "below_conduction_band_eV": 1.0}, {"charges": "0/-1", "above_valence_band_eV": 2.5, "below_conduction_band_eV": 0.79}]}, "ground_state": {"method": "r²SCAN+rVV10", "program": "our DFT code", "energy_above_hull_meV_per_atom": 0, "magnetic_order": "none"}, "notes_on_the_results": {"notes": ["VASP then ran DD-RSH-CAM on three of the defect's structures and on the perfect cell, with the atoms held. Those are the states that were stable in r²SCAN or might become so, and the hybrid hasn't tested any other charge. The valence-band top is the perfect cell's highest level, moved by r²SCAN's step from its k-point to the true top, and the gap of 3.3 eV is DD-RSH-CAM's by our DFT code. DD-RSH-CAM's share of exact exchange falls from 100% at short range to 18% at long range, which is the inverse of the crystal's electronic permittivity, and is half way between at 0.4 Å.", "As the Fermi level rises through the gap, the defect's charge goes from +1 to 0, then −1. (+1/0) lies 2.29 eV above the valence-band top and 1.00 eV below the conduction-band bottom. (0/−1) lies 2.50 eV above the valence-band top and 0.79 eV below the conduction-band bottom.", "Counting from the valence-band top, the study from r²SCAN+rVV10's energies, in HSE06's gap of 2.7 eV, has (+1/0) at 1.70 eV; (0/−1) at 1.95 eV. That puts (+1/0) 1.00 eV and (0/−1) 0.75 eV below HSE06's conduction-band bottom.", "At a charge of +1, it has 4 Se at 2.50 to 2.53 Å, where Ge had 4 Se at 2.37 Å. At a charge of 0, with one unpaired electron and 79% of the atoms' spin on three Se and one Sb, it has 4 Se at 2.60 to 2.63 Å, where Ge had 4 Se at 2.37 Å. At a charge of −1, it has 4 Se at 2.72 to 2.75 Å, where Ge had 4 Se at 2.37 Å.", "The charge 0 is stable by only 0.10 eV, which is within this method's error, so it may not be stable at all."]}, "run_times": {"this_property": ["Our DFT code, r²SCAN DFPT permittivity and Born charges with their ground state (14 atoms, 48 k-points, further k-points of its own for the field's response): 40 s on 16 vCPUs (AMD EPYC).", "Our DFT code, RPA@r²SCAN dielectric matrix at one q-point with its ground state (14 atoms, 3 k-points, 1,677 empty bands, 150 eV screening cutoff): 95 s on 16 vCPUs (AMD EPYC).", "Our DFT code, DD-RSH-CAM single point (14 atoms, 32 k-points): 2.6 min on 16 vCPUs (AMD EPYC).", "Our DFT code, DD-RSH-CAM's screened stand-in single point with band energies (14 atoms, 32 k-points, bands at 1 k-point): 2.8 min on 16 vCPUs (AMD EPYC).", "Our DFT code, r²SCAN single point, 2 runs (14 atoms): 21 s (32 k-points) and 46 s (96 k-points) on 4 vCPUs (Intel Xeon Platinum 8488C).", "Our DFT code, r²SCAN single point with band energies (14 atoms, 32 k-points, bands at 54 k-points): 19 s on 16 vCPUs (AMD EPYC).", "Our DFT code, r²SCAN single point with band energies, 2 runs (14 atoms): 19 s (32 k-points, bands at 8 k-points) and 31 s (63 k-points, bands at 4 k-points) on 4 vCPUs (AMD EPYC).", "Our DFT code, HSE06 single point with band energies (14 atoms, 32 k-points, bands at 1 k-point): 2.8 min on 16 vCPUs (AMD EPYC).", "Our DFT code, r²SCAN DFPT Γ-point phonons, permittivity and Born charges with their ground state (14 atoms, 48 k-points, further k-points of its own for the field's response): 1.7 min on 16 vCPUs (AMD EPYC).", "pydefect, finite-size charge corrections, 12 runs: 2 to 3 s each on 4 vCPUs, summing to 25 s.", "Its runs, timed or not, include those on the perfect crystal, and the semilocal search for the defect's structures."]}}